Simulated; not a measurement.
{"formula": "Y2ScAgN", "space_group": "P4/mmm", "property": "plasma frequency and Fermi velocity", "method": {"name": "r²SCAN", "program": "The DFT code and BoltzTraP2 26.3.1", "known_error": "In our tests on 28 metals, its plasma frequencies missed the measured ones by 13% in the median and were mostly too high, most of all in the magnets Fe and FeSn, at 1.7 and 2.6 times the measured."}, "notes": ["BoltzTraP2 interpolated the bands from 200 irreducible k-points. The sums over the Fermi surface are at 300 K, without spin–orbit coupling. The plasma frequency is Drude's, unscreened. All electrons are taken to have one mean free path λ, which isn't calculated. Correlations that make electrons heavier are left out."], "structure": {"cell": {"a": 4.883, "c": 4.275}, "sites": [["Y", "2e", 0, 0.5, 0.5], ["Sc", "1a", 0, 0, 0], ["Ag", "1c", 0.5, 0.5, 0], ["N", "1b", 0, 0, 0.5]], "relaxed_in": "r²SCAN", "starting_structure": "a calculated one from the Alexandria database"}, "values": {"plasma_frequency_eV": 2.6, "rms_fermi_velocity_1e5_m_per_s": 3.36, "resistivity_times_mean_free_path_1e-16_ohm_m2": 28.0, "lowest_plasma_frequency_eV": 2.08, "highest_plasma_frequency_eV": 3.4, "resistivity_times_mean_free_path_along_best_axis_1e-16_ohm_m2": 18.3, "resistivity_times_mean_free_path_along_worst_axis_1e-16_ohm_m2": 38.0}, "ground_state": {"method": "r²SCAN", "program": "dft", "energy_above_hull_meV_per_atom": 74, "magnetic_order": "none"}, "notes_on_the_results": {"notes": ["The plasma frequency is 2.08 eV in the ab plane and 3.40 along c, with a root mean square of 2.60. On their own k-mesh, these sums have 0.47 states per eV and atom at the Fermi level.", "The resistivity times λ is 38.0 × 10⁻¹⁶ Ω m² in the ab plane and 18.3 along c, with a harmonic mean of 28.0."]}, "run_times": {"this_property": ["r²SCAN single point with band energies, 3 runs (5 atoms, 432 k-points): from 9 s (bands at 80 k-points) to 17 s (bands at 320 k-points) on 4 vCPUs (AMD EPYC), summing to 42 s.", "BoltzTraP2, band interpolation and Boltzmann transport, 2 runs (5 atoms, 5 bands): 3 s (80 irreducible k-points) and 3 s (200 irreducible k-points) on 4 vCPUs (AMD EPYC).", "Together these used 3.2 vCPU-minutes."]}}